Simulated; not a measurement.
{"series": "Ions by the loss of Cl from ZrClX, in the gas", "what_changes": "the ligand X", "about": "These values are gathered from the members' own records, and the series may have further members that aren't given here. A pair of members is compared in the methods that have both. The methods disagree on it if two put it in opposite orders, each by more than any stated margin, and it's otherwise too close to tell if one is within that margin. Signs are counted likewise. A percentage is null where the mean size is within the margin. Agreement between methods doesn't show that they're right.", "quantities": [{"quantity": "the threshold at 0 K of dissociative attachment, with the electron on what is lost, in eV", "methods_and_checks": ["A threshold is the least energy that an electron has to bring for the parts at rest, with no barrier or resonance calculated, and a negative one means that the step gives out energy. Single points in PySCF, in a triple-zeta basis with diffuse functions (quadruple zeta for CCSD(T)), on ωB97X-D3(BJ) structures, with a shared spin–orbit shift and, unless the value is vertical, zero-point energy. A member may never have been made. Each ion has the lowest form that any start reached. Other isomers weren't searched for, and may lie lower. Thresholds of attachment aren't checked against measurements."], "members": [{"member": "e⁻ + ZrCpCl → ZrCp + Cl⁻ (X = Cp)", "note": "The doublet of ZrCp lies too close to its quartet to be sure of its spin.", "ωB97M-V": 2.05, "PBE0-D3(BJ)": 1.95, "r²SCAN-D4": 1.97, "B2GP-PLYP-D3(BJ)": 2.24, "CCSD(T)": 2.14}, {"member": "e⁻ + ZrHCl → ZrH + Cl⁻ (X = H)", "note": "The doublet of ZrH lies too close to its quartet to be sure of its spin.", "ωB97M-V": 1.68, "PBE0-D3(BJ)": 1.63, "r²SCAN-D4": 1.59, "B2GP-PLYP-D3(BJ)": 1.81, "CCSD(T)": 1.78}, {"member": "e⁻ + ZrMeCl → ZrMe + Cl⁻ (X = Me)", "note": "The methods disagree on the spin of ZrMe: the quartet is lower in PBE0-D3(BJ) and r²SCAN-D4, by up to 0.15 eV. The relaxed ZrMe is taken as the doublet in every method. The singlet of ZrMeCl lies too close to its triplet to be sure of its spin. Its own record has more doubts.", "ωB97M-V": 1.57, "PBE0-D3(BJ)": 1.78, "r²SCAN-D4": 1.76, "B2GP-PLYP-D3(BJ)": 1.75, "CCSD(T)": 1.56}, {"member": "e⁻ + ZrEtCl → ZrEt + Cl⁻ (X = Et)", "note": "ZrEtCl has 1 further Zr–C contact at a bonding distance (2.60 Å) and 1 further Zr–H contact at a bonding distance (2.17 Å). The methods disagree on the spin of ZrEt: the quartet is lower in PBE0-D3(BJ) and r²SCAN-D4, by up to 0.14 eV. The relaxed ZrEt is taken as the doublet in every method. The singlet of ZrEtCl lies too close to its triplet to be sure of its spin.", "ωB97M-V": 1.68, "PBE0-D3(BJ)": 1.91, "r²SCAN-D4": 1.91, "B2GP-PLYP-D3(BJ)": 1.82, "CCSD(T)": 1.65}, {"member": "e⁻ + ZrFCl → ZrF + Cl⁻ (X = F)", "note": "The methods disagree on the spin of ZrF: the quartet is lower in PBE0-D3(BJ) and r²SCAN-D4, by up to 0.18 eV. The relaxed ZrF is taken as the doublet in every method. In the reference determinant of B2GP-PLYP-D3(BJ), ZrF is a mixture of spins (⟨S²⟩ is 0.92, against 0.75 for a pure doublet), which makes B2GP-PLYP-D3(BJ) less sure.", "ωB97M-V": 1.53, "PBE0-D3(BJ)": 1.87, "r²SCAN-D4": 1.78, "B2GP-PLYP-D3(BJ)": 1.7, "CCSD(T)": 1.48}, {"member": "e⁻ + ZrCl2 → ZrCl + Cl⁻ (X = Cl)", "note": "The doublet of ZrCl lies too close to its quartet to be sure of its spin.", "ωB97M-V": 1.77, "PBE0-D3(BJ)": 1.74, "r²SCAN-D4": 1.72, "B2GP-PLYP-D3(BJ)": 1.94, "CCSD(T)": 1.92}, {"member": "e⁻ + ZrClBr → ZrBr + Cl⁻ (X = Br)", "note": "The doublet of ZrBr lies too close to its quartet to be sure of its spin.", "ωB97M-V": 1.77, "PBE0-D3(BJ)": 1.73, "r²SCAN-D4": 1.7, "B2GP-PLYP-D3(BJ)": 1.92, "CCSD(T)": 1.92}, {"member": "e⁻ + ZrClI → ZrI + Cl⁻ (X = I)", "note": "The doublet of ZrI lies too close to its quartet to be sure of its spin.", "ωB97M-V": 1.75, "PBE0-D3(BJ)": 1.71, "r²SCAN-D4": 1.68, "B2GP-PLYP-D3(BJ)": 1.87, "CCSD(T)": 1.9}, {"member": "e⁻ + ZrCl(NH2) → Zr(NH2) + Cl⁻ (X = NH2, amido)", "note": "The methods disagree on the spin of Zr(NH2): the quartet is lower in PBE0-D3(BJ) and r²SCAN-D4, by up to 0.06 eV. The relaxed Zr(NH2) is taken as the doublet in every method. The singlet of ZrCl(NH2) lies too close to its triplet to be sure of its spin. Its own record has more doubts.", "ωB97M-V": 1.54, "PBE0-D3(BJ)": 1.83, "r²SCAN-D4": 1.84, "B2GP-PLYP-D3(BJ)": 1.72, "CCSD(T)": 1.51}, {"member": "e⁻ + ZrCl(NMe2) → Zr(NMe2) + Cl⁻ (X = NMe2, dimethylamido)", "note": "The methods disagree on the spin of ZrCl(NMe2): the singlet is lower in ωB97M-V, by up to 0.02 eV. The relaxed ZrCl(NMe2) is taken as the triplet in every method. The methods disagree on the spin of Zr(NMe2): the quartet is lower in r²SCAN-D4, by up to 0.06 eV. The relaxed Zr(NMe2) is taken as the doublet in every method.", "ωB97M-V": 1.59, "PBE0-D3(BJ)": 1.89, "r²SCAN-D4": 1.93, "B2GP-PLYP-D3(BJ)": 1.76, "CCSD(T)": 1.56}, {"member": "e⁻ + ZrCl(OH) → Zr(OH) + Cl⁻ (X = OH, hydroxo)", "note": "The singlet of ZrCl(OH) lies too close to its triplet to be sure of its spin. In the reference determinant of B2GP-PLYP-D3(BJ), Zr(OH) is a mixture of spins (⟨S²⟩ is 0.98, against 0.75 for a pure doublet), which makes B2GP-PLYP-D3(BJ) less sure.", "ωB97M-V": 1.53, "PBE0-D3(BJ)": 1.85, "r²SCAN-D4": 1.85, "B2GP-PLYP-D3(BJ)": 1.73, "CCSD(T)": 1.51}, {"member": "e⁻ + ZrCl(OMe) → Zr(OMe) + Cl⁻ (X = OMe, methoxo)", "note": "The singlet of ZrCl(OMe) lies too close to its triplet to be sure of its spin. In the reference determinant of B2GP-PLYP-D3(BJ), Zr(OMe) is a mixture of spins (⟨S²⟩ is 0.95, against 0.75 for a pure doublet), which makes B2GP-PLYP-D3(BJ) less sure.", "ωB97M-V": 1.49, "PBE0-D3(BJ)": 1.8, "r²SCAN-D4": 1.81, "B2GP-PLYP-D3(BJ)": 1.68, "CCSD(T)": 1.46}, {"member": "e⁻ + ZrCl(OEt) → Zr(OEt) + Cl⁻ (X = OEt, ethoxo)", "note": "The singlet of ZrCl(OEt) lies too close to its triplet to be sure of its spin. In the reference determinant of B2GP-PLYP-D3(BJ), Zr(OEt) is a mixture of spins (⟨S²⟩ is 0.95, against 0.75 for a pure doublet), which makes B2GP-PLYP-D3(BJ) less sure.", "ωB97M-V": 1.5, "PBE0-D3(BJ)": 1.8, "r²SCAN-D4": 1.81, "B2GP-PLYP-D3(BJ)": 1.68, "CCSD(T)": 1.46}], "agreement": {"margin": 0.05, "all methods": {"on_each_member's_sign": {"agree": 13, "disagree": 0}, "on_each_pair's_order": {"agree": 20, "disagree": 32, "too_close_to_tell": 26}}, "PBE0-D3(BJ) against ωB97M-V": {"on_each_member's_sign": {"agree": 13, "disagree": 0}, "on_each_pair's_order": {"agree": 21, "disagree": 29, "too_close_to_tell": 28}, "mean_difference": 0.157, "mean_absolute_difference_as_percent_of_the_mean_size": 11.9, "mean_absolute_difference_in_changes_between_members_as_percent_of_their_mean_size": 113.8}, "r²SCAN-D4 against ωB97M-V": {"on_each_member's_sign": {"agree": 13, "disagree": 0}, "on_each_pair's_order": {"agree": 24, "disagree": 30, "too_close_to_tell": 24}, "mean_difference": 0.146, "mean_absolute_difference_as_percent_of_the_mean_size": 12.2, "mean_absolute_difference_in_changes_between_members_as_percent_of_their_mean_size": 119.6}, "B2GP-PLYP-D3(BJ) against ωB97M-V": {"on_each_member's_sign": {"agree": 13, "disagree": 0}, "on_each_pair's_order": {"agree": 56, "disagree": 0, "too_close_to_tell": 22}, "mean_difference": 0.167, "mean_absolute_difference_as_percent_of_the_mean_size": 10.1, "mean_absolute_difference_in_changes_between_members_as_percent_of_their_mean_size": 16.4}, "CCSD(T) against ωB97M-V": {"on_each_member's_sign": {"agree": 13, "disagree": 0}, "on_each_pair's_order": {"agree": 58, "disagree": 0, "too_close_to_tell": 20}, "mean_difference": 0.0308, "mean_absolute_difference_as_percent_of_the_mean_size": 4.1, "mean_absolute_difference_in_changes_between_members_as_percent_of_their_mean_size": 52.4}}}, {"quantity": "the threshold at 0 K of dissociative ionisation, in eV", "methods_and_checks": ["A threshold is the least energy that an electron has to bring for the parts at rest, with no barrier or resonance calculated, and a negative one means that the step gives out energy. Single points in PySCF, in a triple-zeta basis with diffuse functions (quadruple zeta for CCSD(T)), on ωB97X-D3(BJ) structures, with a shared spin–orbit shift and, unless the value is vertical, zero-point energy. A member may never have been made. Each ion has the lowest form that any start reached. Other isomers weren't searched for, and may lie lower. The check that follows covers only the members that are marked as within it. On 16 measured thresholds of dissociative ionisation (of halomethanes, three hydrides and three carbonyls), ωB97M-V is off by a mean of 0.25 eV (2.1%), which passes the limit of 3% that was set beforehand, as do its trends."], "members": [{"member": "e⁻ + ZrCpCl → ZrCp⁺ + Cl + 2 e⁻ (X = Cp)", "ωB97M-V": 10.98, "PBE0-D3(BJ)": 10.95, "r²SCAN-D4": 11.04, "B2GP-PLYP-D3(BJ)": 11.07, "CCSD(T)": 11.1}, {"member": "e⁻ + ZrHCl → ZrH⁺ + Cl + 2 e⁻ (X = H)", "ωB97M-V": 11.69, "PBE0-D3(BJ)": 11.81, "r²SCAN-D4": 11.97, "B2GP-PLYP-D3(BJ)": 11.82, "CCSD(T)": 11.86}, {"member": "e⁻ + ZrMeCl → ZrMe⁺ + Cl + 2 e⁻ (X = Me)", "note": "The singlet of ZrMeCl lies too close to its triplet to be sure of its spin.", "ωB97M-V": 11.36, "PBE0-D3(BJ)": 11.38, "r²SCAN-D4": 11.47, "B2GP-PLYP-D3(BJ)": 11.34, "CCSD(T)": 11.36}, {"member": "e⁻ + ZrEtCl → ZrEt⁺ (rearranged) + Cl + 2 e⁻ (X = Et)", "note": "ZrEtCl has 1 further Zr–C contact at a bonding distance (2.60 Å) and 1 further Zr–H contact at a bonding distance (2.17 Å). ZrEt⁺ has 1 new Zr–C contact at a bonding distance (2.53 Å) and 1 new Zr–H contact at a bonding distance (2.14 Å). So this value isn't comparable with an intact ion's. The singlet of ZrEtCl lies too close to its triplet to be sure of its spin.", "ωB97M-V": 11.05, "PBE0-D3(BJ)": 11.09, "r²SCAN-D4": 11.18, "B2GP-PLYP-D3(BJ)": 11.1, "CCSD(T)": 11.14}, {"member": "e⁻ + ZrFCl → ZrF⁺ + Cl + 2 e⁻ (X = F)", "ωB97M-V": 11.88, "PBE0-D3(BJ)": 11.94, "r²SCAN-D4": 12.0, "B2GP-PLYP-D3(BJ)": 11.91, "CCSD(T)": 11.9}, {"member": "e⁻ + ZrCl2 → ZrCl⁺ + Cl + 2 e⁻ (X = Cl)", "ωB97M-V": 11.88, "PBE0-D3(BJ)": 11.89, "r²SCAN-D4": 11.95, "B2GP-PLYP-D3(BJ)": 11.9, "CCSD(T)": 11.92}, {"member": "e⁻ + ZrClBr → ZrBr⁺ + Cl + 2 e⁻ (X = Br)", "ωB97M-V": 11.84, "PBE0-D3(BJ)": 11.83, "r²SCAN-D4": 11.89, "B2GP-PLYP-D3(BJ)": 11.84, "CCSD(T)": 11.89}, {"member": "e⁻ + ZrClI → ZrI⁺ + Cl + 2 e⁻ (X = I)", "ωB97M-V": 11.79, "PBE0-D3(BJ)": 11.73, "r²SCAN-D4": 11.8, "B2GP-PLYP-D3(BJ)": 11.73, "CCSD(T)": 11.8}, {"member": "e⁻ + ZrCl(NH2) → Zr(NH2)⁺ + Cl + 2 e⁻ (X = NH2, amido)", "note": "The singlet of ZrCl(NH2) lies too close to its triplet to be sure of its spin.", "ωB97M-V": 11.2, "PBE0-D3(BJ)": 11.23, "r²SCAN-D4": 11.29, "B2GP-PLYP-D3(BJ)": 11.24, "CCSD(T)": 11.26}, {"member": "e⁻ + ZrCl(NMe2) → Zr(NMe2)⁺ (rearranged) + Cl + 2 e⁻ (X = NMe2, dimethylamido)", "note": "Zr(NMe2)⁺ has 1 new Zr–C contact at a bonding distance (2.59 Å) and 1 new Zr–H contact at a bonding distance (2.32 Å). So this value isn't comparable with an intact ion's. The methods disagree on the spin of ZrCl(NMe2): the singlet is lower in ωB97M-V, by up to 0.02 eV. The relaxed ZrCl(NMe2) is taken as the triplet in every method.", "ωB97M-V": 10.92, "PBE0-D3(BJ)": 10.91, "r²SCAN-D4": 10.99, "B2GP-PLYP-D3(BJ)": 10.92, "CCSD(T)": 10.95}, {"member": "e⁻ + ZrCl(OH) → Zr(OH)⁺ + Cl + 2 e⁻ (X = OH, hydroxo)", "note": "The singlet of ZrCl(OH) lies too close to its triplet to be sure of its spin.", "ωB97M-V": 11.33, "PBE0-D3(BJ)": 11.35, "r²SCAN-D4": 11.42, "B2GP-PLYP-D3(BJ)": 11.37, "CCSD(T)": 11.38}, {"member": "e⁻ + ZrCl(OMe) → Zr(OMe)⁺ + Cl + 2 e⁻ (X = OMe, methoxo)", "note": "The singlet of ZrCl(OMe) lies too close to its triplet to be sure of its spin.", "ωB97M-V": 11.09, "PBE0-D3(BJ)": 11.09, "r²SCAN-D4": 11.14, "B2GP-PLYP-D3(BJ)": 11.08, "CCSD(T)": 11.12}, {"member": "e⁻ + ZrCl(OEt) → Zr(OEt)⁺ + Cl + 2 e⁻ (X = OEt, ethoxo)", "note": "The singlet of ZrCl(OEt) lies too close to its triplet to be sure of its spin.", "ωB97M-V": 11.03, "PBE0-D3(BJ)": 11.02, "r²SCAN-D4": 11.06, "B2GP-PLYP-D3(BJ)": 11.01, "CCSD(T)": 11.04}], "agreement": {"margin": 0.05, "all methods": {"on_each_member's_sign": {"agree": 13, "disagree": 0}, "on_each_pair's_order": {"agree": 63, "disagree": 3, "too_close_to_tell": 12}}, "PBE0-D3(BJ) against ωB97M-V": {"on_each_member's_sign": {"agree": 13, "disagree": 0}, "on_each_pair's_order": {"agree": 67, "disagree": 1, "too_close_to_tell": 10}, "mean_difference": 0.0138, "mean_absolute_difference_as_percent_of_the_mean_size": 0.3, "mean_absolute_difference_in_changes_between_members_as_percent_of_their_mean_size": 11.3}, "r²SCAN-D4 against ωB97M-V": {"on_each_member's_sign": {"agree": 13, "disagree": 0}, "on_each_pair's_order": {"agree": 65, "disagree": 2, "too_close_to_tell": 11}, "mean_difference": 0.0892, "mean_absolute_difference_as_percent_of_the_mean_size": 0.8, "mean_absolute_difference_in_changes_between_members_as_percent_of_their_mean_size": 15.6}, "B2GP-PLYP-D3(BJ) against ωB97M-V": {"on_each_member's_sign": {"agree": 13, "disagree": 0}, "on_each_pair's_order": {"agree": 66, "disagree": 1, "too_close_to_tell": 11}, "mean_difference": 0.0223, "mean_absolute_difference_as_percent_of_the_mean_size": 0.3, "mean_absolute_difference_in_changes_between_members_as_percent_of_their_mean_size": 13.1}, "CCSD(T) against ωB97M-V": {"on_each_member's_sign": {"agree": 13, "disagree": 0}, "on_each_pair's_order": {"agree": 65, "disagree": 1, "too_close_to_tell": 12}, "mean_difference": 0.0523, "mean_absolute_difference_as_percent_of_the_mean_size": 0.5, "mean_absolute_difference_in_changes_between_members_as_percent_of_their_mean_size": 12.1}}}, {"quantity": "the threshold at 0 K of dissociative attachment, with the electron on what remains, in eV", "methods_and_checks": ["A threshold is the least energy that an electron has to bring for the parts at rest, with no barrier or resonance calculated, and a negative one means that the step gives out energy. Single points in PySCF, in a triple-zeta basis with diffuse functions (quadruple zeta for CCSD(T)), on ωB97X-D3(BJ) structures, with a shared spin–orbit shift and, unless the value is vertical, zero-point energy. A member may never have been made. Each ion has the lowest form that any start reached. Other isomers weren't searched for, and may lie lower. Thresholds of attachment aren't checked against measurements."], "members": [{"member": "e⁻ + ZrCpCl → ZrCp⁻ + Cl (X = Cp)", "note": "In ωB97M-V, ZrCp⁻ is a mixture of spins (⟨S²⟩ is 2.20, against 2.00 for a pure triplet), and no energy is corrected for that.", "ωB97M-V": 4.99, "PBE0-D3(BJ)": 4.86, "r²SCAN-D4": 4.9, "B2GP-PLYP-D3(BJ)": 5.07, "CCSD(T)": 4.78}, {"member": "e⁻ + ZrHCl → ZrH⁻ + Cl (X = H)", "note": "In the reference determinant of B2GP-PLYP-D3(BJ), ZrH⁻ is a mixture of spins (⟨S²⟩ is 2.27, against 2.00 for a pure triplet), which makes B2GP-PLYP-D3(BJ) less sure.", "ωB97M-V": 4.51, "PBE0-D3(BJ)": 4.53, "r²SCAN-D4": 4.56, "B2GP-PLYP-D3(BJ)": 4.62, "CCSD(T)": 4.36}, {"member": "e⁻ + ZrMeCl → ZrMe⁻ + Cl (X = Me)", "note": "The singlet of ZrMeCl lies too close to its triplet to be sure of its spin. In the reference determinant of B2GP-PLYP-D3(BJ), ZrMe⁻ is a mixture of spins (⟨S²⟩ is 2.21, against 2.00 for a pure triplet), which makes B2GP-PLYP-D3(BJ) less sure.", "ωB97M-V": 4.54, "PBE0-D3(BJ)": 4.6, "r²SCAN-D4": 4.64, "B2GP-PLYP-D3(BJ)": 4.65, "CCSD(T)": 4.39}, {"member": "e⁻ + ZrEtCl → ZrEt⁻ + Cl (X = Et)", "note": "ZrEtCl has 1 further Zr–C contact at a bonding distance (2.60 Å) and 1 further Zr–H contact at a bonding distance (2.17 Å). The singlet of ZrEtCl lies too close to its triplet to be sure of its spin. In the reference determinant of B2GP-PLYP-D3(BJ), ZrEt⁻ is a mixture of spins (⟨S²⟩ is 2.21, against 2.00 for a pure triplet), which makes B2GP-PLYP-D3(BJ) less sure.", "ωB97M-V": 4.66, "PBE0-D3(BJ)": 4.74, "r²SCAN-D4": 4.79, "B2GP-PLYP-D3(BJ)": 4.77, "CCSD(T)": 4.53}, {"member": "e⁻ + ZrFCl → ZrF⁻ + Cl (X = F)", "note": "In the reference determinant of B2GP-PLYP-D3(BJ), ZrF⁻ is a mixture of spins (⟨S²⟩ is 2.21, against 2.00 for a pure triplet), which makes B2GP-PLYP-D3(BJ) less sure.", "ωB97M-V": 4.33, "PBE0-D3(BJ)": 4.39, "r²SCAN-D4": 4.5, "B2GP-PLYP-D3(BJ)": 4.5, "CCSD(T)": 4.22}, {"member": "e⁻ + ZrCl2 → ZrCl⁻ + Cl (X = Cl)", "note": "In the reference determinant of B2GP-PLYP-D3(BJ), ZrCl⁻ is a mixture of spins (⟨S²⟩ is 2.22, against 2.00 for a pure triplet), which makes B2GP-PLYP-D3(BJ) less sure.", "ωB97M-V": 4.23, "PBE0-D3(BJ)": 4.32, "r²SCAN-D4": 4.39, "B2GP-PLYP-D3(BJ)": 4.37, "CCSD(T)": 4.15}, {"member": "e⁻ + ZrClBr → ZrBr⁻ + Cl (X = Br)", "note": "In the reference determinant of B2GP-PLYP-D3(BJ), ZrBr⁻ is a mixture of spins (⟨S²⟩ is 2.22, against 2.00 for a pure triplet), which makes B2GP-PLYP-D3(BJ) less sure.", "ωB97M-V": 4.17, "PBE0-D3(BJ)": 4.27, "r²SCAN-D4": 4.34, "B2GP-PLYP-D3(BJ)": 4.3, "CCSD(T)": 4.09}, {"member": "e⁻ + ZrClI → ZrI⁻ + Cl (X = I)", "note": "In the reference determinant of B2GP-PLYP-D3(BJ), ZrI⁻ is a mixture of spins (⟨S²⟩ is 2.24, against 2.00 for a pure triplet), which makes B2GP-PLYP-D3(BJ) less sure.", "ωB97M-V": 4.07, "PBE0-D3(BJ)": 4.18, "r²SCAN-D4": 4.25, "B2GP-PLYP-D3(BJ)": 4.21, "CCSD(T)": 4.01}, {"member": "e⁻ + ZrCl(NH2) → Zr(NH2)⁻ + Cl (X = NH2, amido)", "note": "The singlet of ZrCl(NH2) lies too close to its triplet to be sure of its spin. In the reference determinant of B2GP-PLYP-D3(BJ), Zr(NH2)⁻ is a mixture of spins (⟨S²⟩ is 2.16, against 2.00 for a pure triplet), which makes B2GP-PLYP-D3(BJ) less sure.", "ωB97M-V": 4.7, "PBE0-D3(BJ)": 4.77, "r²SCAN-D4": 4.83, "B2GP-PLYP-D3(BJ)": 4.84, "CCSD(T)": 4.58}, {"member": "e⁻ + ZrCl(NMe2) → Zr(NMe2)⁻ + Cl (X = NMe2, dimethylamido)", "note": "The methods disagree on the spin of ZrCl(NMe2): the singlet is lower in ωB97M-V, by up to 0.02 eV. The relaxed ZrCl(NMe2) is taken as the triplet in every method. In the reference determinant of B2GP-PLYP-D3(BJ), Zr(NMe2)⁻ is a mixture of spins (⟨S²⟩ is 2.20, against 2.00 for a pure triplet), which makes B2GP-PLYP-D3(BJ) less sure.", "ωB97M-V": 4.75, "PBE0-D3(BJ)": 4.85, "r²SCAN-D4": 4.92, "B2GP-PLYP-D3(BJ)": 4.94, "CCSD(T)": 4.66}, {"member": "e⁻ + ZrCl(OH) → Zr(OH)⁻ + Cl (X = OH, hydroxo)", "note": "The singlet of ZrCl(OH) lies too close to its triplet to be sure of its spin. In the reference determinant of B2GP-PLYP-D3(BJ), Zr(OH)⁻ is a mixture of spins (⟨S²⟩ is 2.21, against 2.00 for a pure triplet), which makes B2GP-PLYP-D3(BJ) less sure.", "ωB97M-V": 4.69, "PBE0-D3(BJ)": 4.73, "r²SCAN-D4": 4.81, "B2GP-PLYP-D3(BJ)": 4.87, "CCSD(T)": 4.6}, {"member": "e⁻ + ZrCl(OMe) → Zr(OMe)⁻ + Cl (X = OMe, methoxo)", "note": "The singlet of ZrCl(OMe) lies too close to its triplet to be sure of its spin. In the reference determinant of B2GP-PLYP-D3(BJ), Zr(OMe)⁻ is a mixture of spins (⟨S²⟩ is 2.29, against 2.00 for a pure triplet), which makes B2GP-PLYP-D3(BJ) less sure.", "ωB97M-V": 4.75, "PBE0-D3(BJ)": 4.79, "r²SCAN-D4": 4.87, "B2GP-PLYP-D3(BJ)": 4.96, "CCSD(T)": 4.66}, {"member": "e⁻ + ZrCl(OEt) → Zr(OEt)⁻ + Cl (X = OEt, ethoxo)", "note": "The singlet of ZrCl(OEt) lies too close to its triplet to be sure of its spin. In the reference determinant of B2GP-PLYP-D3(BJ), Zr(OEt)⁻ is a mixture of spins (⟨S²⟩ is 2.30, against 2.00 for a pure triplet), which makes B2GP-PLYP-D3(BJ) less sure.", "ωB97M-V": 4.75, "PBE0-D3(BJ)": 4.8, "r²SCAN-D4": 4.87, "B2GP-PLYP-D3(BJ)": 4.97, "CCSD(T)": 4.65}], "agreement": {"margin": 0.05, "all methods": {"on_each_member's_sign": {"agree": 13, "disagree": 0}, "on_each_pair's_order": {"agree": 62, "disagree": 0, "too_close_to_tell": 16}}, "PBE0-D3(BJ) against ωB97M-V": {"on_each_member's_sign": {"agree": 13, "disagree": 0}, "on_each_pair's_order": {"agree": 65, "disagree": 0, "too_close_to_tell": 13}, "mean_difference": 0.0531, "mean_absolute_difference_as_percent_of_the_mean_size": 1.6, "mean_absolute_difference_in_changes_between_members_as_percent_of_their_mean_size": 18.7}, "r²SCAN-D4 against ωB97M-V": {"on_each_member's_sign": {"agree": 13, "disagree": 0}, "on_each_pair's_order": {"agree": 64, "disagree": 0, "too_close_to_tell": 14}, "mean_difference": 0.118, "mean_absolute_difference_as_percent_of_the_mean_size": 2.9, "mean_absolute_difference_in_changes_between_members_as_percent_of_their_mean_size": 22.3}, "B2GP-PLYP-D3(BJ) against ωB97M-V": {"on_each_member's_sign": {"agree": 13, "disagree": 0}, "on_each_pair's_order": {"agree": 68, "disagree": 0, "too_close_to_tell": 10}, "mean_difference": 0.148, "mean_absolute_difference_as_percent_of_the_mean_size": 3.3, "mean_absolute_difference_in_changes_between_members_as_percent_of_their_mean_size": 15.9}, "CCSD(T) against ωB97M-V": {"on_each_member's_sign": {"agree": 13, "disagree": 0}, "on_each_pair's_order": {"agree": 67, "disagree": 0, "too_close_to_tell": 11}, "mean_difference": -0.112, "mean_absolute_difference_as_percent_of_the_mean_size": 2.5, "mean_absolute_difference_in_changes_between_members_as_percent_of_their_mean_size": 14.1}}}]}